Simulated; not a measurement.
{"formula": "Tl4Y3PuSe8", "space_group": "R-3m", "property": "magnetic ground state among collinear orders", "method": {"name": "r²SCAN+rVV10", "program": "dft", "known_error": "On compounds of Ce, Yb and the actinides in our tests, it told rightly whether a magnet has a net moment or is an antiferromagnet in 29 of 41, and gave moments to 30 of 43 that have no magnetic order."}, "notes": ["The moments are spins alone, and a site's is that within a sphere whose radius is about 0.4 of its atom's shortest bond.", "The values with spin–orbit coupling rest on a further run, with no atom moved and the spins started along c. All the others leave it out. A small change in an actinide's spin doesn't show that the coupling matters little.", "A partly filled 5f shell has several states in r²SCAN, and a calculation can end in one that is up to 0.1 eV per atom above the lowest, with another gap and another ranking of the magnetic orders.", "The moments on plutonium are the spins alone, without the orbital moment, which opposes the spin and is usually as large or larger. The real moments on plutonium, and their order, may be quite different, or they may vanish. With five 5f electrons plutonium's real moment is about 1 μB at most, and with six it is zero, so a larger spin here doesn't mean a larger real moment.", "r²SCAN puts the filled 5f levels of plutonium too high and the empty ones too low, so the real gap may be much wider than r²SCAN's.", "With spin–orbit coupling a gap in r²SCAN+rVV10 is usually too narrow, so it needn't be nearer the real one than the gap without."], "caution": "Some of these results are doubtful; see the notes after them.", "structure": {"cell": {"a": 8.341, "c": 23.008}, "sites": [["Tl", "3a", 0, 0, 0], ["Tl", "9e", 0.5, 0, 0], ["Y", "9d", 0.5, 0, 0.5], ["Pu", "3b", 0, 0, 0.5], ["Se", "6c", 0, 0, 0.2354], ["Se", "18h", 0.1643, 0.8357, 0.0976]], "relaxed_in": "r²SCAN+rVV10", "starting_structure": "a calculated one from the Alexandria database"}, "values": {"magnetic_order": "antiferromagnetic", "kind_of_order_is_decided_in_this_method": true, "net_moment_μB_per_formula_unit": 0.0, "site_moments_μB": {"Pu": [4.82, -4.82]}, "with_spin_orbit": {"sizes_of_spin_moments_μB": {"Pu": 4.63}}, "without_it_on_the_same_k_points": {"sizes_of_spin_moments_μB": {"Pu": 4.81}}, "list_of_orders_from_another_structure_or_filling": [{"order": "the ground state's order (spins opposed in 2/3 of the Pu–Pu pairs at 8.35 Å and 1/3 at 9.04 Å)", "energy_meV_per_magnetic_atom": -230}, {"order": "spins opposed in 2/3 of the Pu–Pu pairs at 8.35 Å and 2/3 at 9.04 Å", "energy_meV_per_magnetic_atom": -229}, {"order": "parallel spins", "energy_meV_per_magnetic_atom": 0}, {"order": "spins opposed in none of the Pu–Pu pairs at 8.35 Å and all at 9.04 Å", "energy_meV_per_magnetic_atom": 0.1}]}, "ground_state": {"method": "r²SCAN+rVV10", "program": "dft", "energy_above_hull_meV_per_atom": 0}, "notes_on_the_results": {"notes": ["By their coarse meshes of k-points, the list's energies can be several meV off.", "Spins are opposed in 2/3 of the Pu–Pu pairs at 8.34 Å and in 1/3 at 9.06 Å. The spins form alternating (101) layers, 6.9 Å apart. With its spins parallel, the net moment is 5.00 μB per formula unit, which counts the spin outside the spheres too.", "This is the lowest state found from six collinear starts. The list's distances and energies, per Pu, are from rougher runs with fewer k-points, on the structure to which parallel spins first relaxed. With the two compared states relaxed and with the full k-points, this state lies 1.9 meV per Pu below parallel spins. In the list, the states at 0 and +0.1 are metals.", "Parallel spins gain 231 meV per Pu on leaving the crystal's symmetry, under which the electrons share a degenerate level's orbitals equally. That comes from filling some of those orbitals rather than others, together with the distortion, and mostly from the filling if the atoms hardly move. The comparison of the orders allows for it.", "Spin–orbit coupling, which the search of orders leaves out, splits an f shell's levels by itself, so the real crystal may gain nothing by distorting.", "The list is from before parallel spins gained 231 meV per Pu, so its differences hold much of that gain, and aren't couplings of the spins.", "The ground state's band edges weren't searched for again with spin–orbit coupling, so its gap with that may be too wide."]}}